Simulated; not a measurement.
{"formula": "CsAuAmSe3", "space_group": "Cmcm", "property": "orbital make-up of the electronic states", "method": {"name": "r²SCAN+rVV10, with Löwdin's projections of the states", "program": "our DFT code", "known_error": "In our tests on 61 crystals, our DFT code and VASP agreed within 0.05 eV on a centre and 1 point on a share nine times in ten, but another choice of orbitals often changes a share by 10 to 60% of itself, and typically moves a centre by 0.1 eV, or by 0.3 for an early metal's d and 0.7 for a metal's p."}, "notes": ["Our DFT code projects the states on free atoms' orbitals, made orthogonal by Löwdin's method, and our own script averages over energy, so counts and shares are approximate.", "A shell's centre is the mean energy of the middle 80% of its filled states, over all its element's atoms, and its marks are the means around their 10% and 90% points. Its count includes its share of the bonds, so a formally empty shell has one too.", "Energies are from the Fermi level, and states are counted down to −12 eV, or −17 for Cs 5p, Am 6d and Se 4p. A shell may have gaps between its marks, so its centre is a mean and needn't be a level. Weight in a distant band can pull a mark far out, and the centre too.", "In reality the 5f states of Am are much changed by spin–orbit coupling and by correlation, which are left out, so their figures are only a rough guide.", "Densities of states are of both spins, and are converged to about 5%, except beside narrow peaks and in dips. Those at the Fermi level are averaged over about 0.1 eV, so beside a steep edge they take in its tail.", "The empty d shell of Cs isn't projected on, though those of Ca, Sr and Ba are. So the other atoms' figures take in part of that weight, and can read up to about a fifth higher than they would beside one of those three.", "The rest of the states lies in shells that aren't named, such as most elements' outer s, or in no orbital, as between the atoms. Most metals' empty p shells aren't projected on, so their neighbours' counts and shares take in part of that weight.", "The d shell of Am is wide enough to take in part of the neighbours' states, so its weight in the filled states and at the Fermi level can be too high.", "These states are calculated without spin–orbit coupling, which would split Au 5d, Cs 5p and Se 4p.", "The remaining notes are on the crystal's structure and ground state.", "Nearly all the compounds of Am from which the hull is built are copies of like elements' compounds, so a missing competing phase is likelier than usual.", "A partly filled 5f shell has several states in r²SCAN, and a calculation can end in one that is up to 0.1 eV per atom above the lowest, with another gap and another ranking of the magnetic orders. In our tests against measurement, r²SCAN bound trivalent americium too weakly, by about 0.8 eV for each Am atom, and tetravalent by 0.4. So it can make americium divalent where it really isn't.", "The ground state's moments on americium are the spins alone, without the orbital moments that spin–orbit coupling brings. In trivalent americium, the usual kind, the orbital moment cancels the spin, so americium may really have no moment.", "r²SCAN puts the filled 5f levels of americium too high and the empty ones too low, which can close a gap.", "r²SCAN+rVV10 can give a metal moments that are too large, or that the real one lacks, and can choose the wrong order."], "caution": "The crystal's structure or ground state is in some doubt; see the notes after the results.", "structure": {"cell": {"a": 4.206, "b": 15.74, "c": 10.769}, "sites": [["Cs", "4c", 0, 0.2555, 0.25], ["Au", "4c", 0, 0.5483, 0.25], ["Am", "4a", 0, 0, 0], ["Se", "4c", 0, 0.9411, 0.25], ["Se", "8f", 0, 0.3777, 0.5418]], "relaxed_in": "r²SCAN+rVV10", "starting_structure": "a guess, made by putting other elements into another crystal's structure, with its cell estimated from like compounds, by learned potentials and a fit to DFT's volumes"}, "values": {"filled_shells": {"Cs 5p": {"electrons_per_atom": 6.0, "centre_eV": -8.37, "lower_mark_eV": -8.7, "upper_mark_eV": -8.0}, "Au 5d": {"electrons_per_atom": 9.5, "centre_eV": -3.91, "lower_mark_eV": -4.9, "upper_mark_eV": -1.4}, "Am 6d": {"electrons_per_atom": 2.3, "centre_eV": null, "lower_mark_eV": null, "upper_mark_eV": -1.2}, "Am 5f": {"electrons_per_atom": 6.4, "centre_eV": -1.06, "lower_mark_eV": -1.8, "upper_mark_eV": -0.6}, "Se 4p": {"electrons_per_atom": 4.5, "centre_eV": -2.39, "lower_mark_eV": -4.7, "upper_mark_eV": -0.7}}, "states_at_the_fermi_level_per_eV_per_atom": 0.39, "mean_states_per_eV_per_atom_in_ranges_from_the_fermi_level": {"−1.5 to 0 eV": 1.17, "−0.3 to 0 eV": 0.28, "0 to 0.3 eV": 0.54, "0 to 1.5 eV": 0.22}, "shares_at_the_fermi_level_percent": {"Am 5f": 44, "Se 4p": 42, "Au 5d": 8, "Am 6d": 3, "the rest": 4}, "states_at_the_fermi_level_per_eV_per_atom_of_its_element": {"Au 5d": 0.19, "Am 6d": 0.07, "Am 5f": 1.02, "Se 4p": 0.32}}, "ground_state": {"method": "r²SCAN+rVV10", "program": "our DFT code", "energy_above_hull_meV_per_atom": 35, "magnetic_order": "antiferromagnetic", "kind_of_order_is_decided_in_this_method": false}, "notes_on_the_results": {"notes": ["Part of Am 6d lies far down, among the s bands, which pull its lower mark down to −12.7 eV, and can pull its centre too, which comes out at −4.41 eV, so neither is given as a value.", "Within 1.5 eV of the Fermi level the density of states, per eV and atom and averaged over about 0.1 eV, is highest (2.39) at −0.85 eV. It stays above half of that from −1.13 to −0.53 eV. Within 1.5 eV of the Fermi level it is lowest (0.000) at the upper end of that range.", "The remaining notes are on the crystal's structure and ground state.", "The magnetic order is undecided, since the lowest states are too close to rank with confidence."]}, "run_times": {"this_property": ["Our DFT code, r²SCAN+rVV10 single point with density of states (24 atoms, 108 k-points, 480-point k-mesh for the density of states, spin-polarised): 19 min on 16 vCPUs (Intel Xeon)."]}}